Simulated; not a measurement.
{"formula": "Sr2BiAs2", "space_group": "P4/mbm", "property": "relaxed structure and formation energy", "method": {"name": "r²SCAN+rVV10", "program": "our DFT code"}, "notes": ["A learned potential took the relaxation's first steps, and DFT finished it. No distortion of lower symmetry was looked for, except any that an order of spins or orbitals brings, so the crystal may be unstable against one.", "The hull is built from a list of measured and predicted phases of these elements, in the same method. Most of those were relaxed by a learned potential and then loosely by DFT, which in a few left the potential's cell as it was.", "Without spin–orbit coupling, which lowers free atoms of Tl, Pb, Bi and Po, the cohesive energy is too high.", "The states at the Fermi level are averaged over about 0.1 eV.", "The formation energy is relative to fcc Sr (ferromagnetic in r²SCAN+rVV10, unlike the real metal; the moments lower that metal by about 8 meV per Sr atom), rhombohedral Bi and grey As.", "Our list of phases has no other structure of this formula, so none was compared."], "values": {"formation_energy_eV_per_atom": -0.977, "energy_above_hull_meV_per_atom": 61, "cohesive_energy_eV_per_atom": 3.49, "band_gap_eV": 0.0, "states_at_fermi_level_per_eV_per_atom": 0.54, "unenhanced_sommerfeld_coefficient_mJ_per_K2_per_mol_of_atoms": 1.28, "density_g_per_cm3": 6.25, "volume_Å3_per_atom": 28.39, "magnetic_order": "none", "formation_energy_with_spin_orbit_eV_per_atom": -0.964, "band_gap_with_spin_orbit_eV": 0.0, "states_at_fermi_level_with_spin_orbit_per_eV_per_atom": 0.59, "dimensions_of_bonding": 3, "is_polar": false, "nearest_neighbours_Å": {"Sr–As": 3.07, "Bi–As": 3.08}, "neighbours": {"Sr": "6 As (2 at 3.07 and 4 at 3.29 Å), 1 Sr at 3.41 Å and 4 Bi at 3.78 Å [SrAs₆ trigonal prism]", "Bi": "4 As at 3.08 Å and 8 Sr at 3.78 Å", "As": "6 Sr (2 at 3.07 and 4 at 3.29 Å) and 2 Bi at 3.08 Å"}, "lowest_mixture_of_other_formulas": [{"formula": "SrAs", "space_group": "P-62m", "share_of_atoms": 0.8, "formation_energy_eV_per_atom": -1.297, "structure_is_from": "the Materials Project"}, {"formula": "Bi", "share_of_atoms": 0.2}], "energy_above_that_mixture_meV_per_atom": 61}, "structure": {"cell": {"a": 8.188, "c": 4.235}, "sites": [["Sr", "4g", 0.1475, 0.6475, 0], ["Bi", "2b", 0, 0, 0.5], ["As", "4h", 0.34, 0.84, 0.5]], "relaxed_in": "r²SCAN+rVV10", "before_relaxation": {"source": "a calculated one from the Alexandria database", "space_group": "P4/mbm", "cell": {"a": 8.256, "c": 4.301}, "sites": [["Sr", "4g", 0.1506, 0.6506, 0], ["Bi", "2b", 0, 0, 0.5], ["As", "4h", 0.3435, 0.8435, 0.5]]}}, "notes_on_the_results": {"notes": ["The values with spin–orbit coupling rest on a further run, with no atom moved. All the others leave it out. In our tests on six compounds, our DFT code and VASP differed by 0.01 eV per atom on average in the coupling's effect on the formation energy. The coupling's change in the states at the Fermi level is only rough, above all near a band's edge, since its tetrahedra aren't corrected for the bands' curvature. The states vary steeply with energy near the Fermi level, so their average can be far from the density at that level itself.", "Through its 6 As, Sr shares faces with 3 Sr, edges with 6 Sr and 4 Bi, and corners with 8 Sr (Sr–As–Sr 148°) and 4 Bi. Through its 4 As, Bi shares edges with 8 Sr, and corners with 8 Sr and 4 Bi (Bi–As–Bi 140°).", "No moments survive from a start with parallel spins."], "on_the_method": {"known_error": "On compounds with a large volume per atom in our tests, it missed measured formation enthalpies by 0.06 eV per atom and volumes by 1.7% on average. Its competing phases and elements may have used any of our builds. Put on one zero, their energies agreed within 0.13 meV per atom in nine of ten, but about one magnetic run in fifty ended in another state."}}, "run_times": {"relaxation_and_ground_state": ["The learned potential PET-MAD, first guess at the structure, which DFT may not use (10 atoms): 10 s on 4 vCPUs (AMD EPYC).", "Our DFT code, r²SCAN+rVV10 single point, 4 runs (10 atoms): from 10 s (108 k-points, light settings) to 19 s (300 k-points) on 4 vCPUs (AMD EPYC), summing to 58 s.", "Our DFT code, r²SCAN+rVV10 relaxation (10 atoms, 160 k-points, 6 steps): 13 s on 16 vCPUs (AMD EPYC).", "Our DFT code, r²SCAN+rVV10 single point with band energies (10 atoms, 160 k-points, bands at 103 k-points): 13 s on 16 vCPUs (AMD EPYC).", "Our DFT code, r²SCAN+rVV10 single point with density of states (10 atoms, 64 k-points, 512-point k-mesh for the density of states): 10 s on 16 vCPUs (AMD EPYC).", "Our DFT code, r²SCAN+rVV10+SOC single point with density of states (10 atoms, 64 k-points, 512-point k-mesh for the density of states): 22 s on 16 vCPUs (AMD EPYC).", "Together these used 20 vCPU-minutes."]}}